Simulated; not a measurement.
{"formula": "Pd4GaSn2", "space_group": "P1", "property": "relaxed structure and formation energy", "method": {"name": "r²SCAN", "program": "dft", "known_error": "On alloys and other crystals with few anions or none in our tests, it missed measured formation enthalpies by 0.05 eV per atom and volumes by 1.5% on average. Its competing phases and elements may have used any of our builds. Put on one zero, their energies agreed within 0.13 meV per atom in nine of ten, but about one magnetic run in fifty ended in another state."}, "notes": ["A learned potential took the relaxation's first steps, and DFT finished it. No distortion of lower symmetry was looked for, except any that an order of spins or orbitals brings, so the crystal may be unstable against one.", "The values with spin–orbit coupling rest on a further run, with no atom moved. All the others leave it out.", "The hull is built from a list of measured and predicted phases of these elements, in the same method. Most of those were relaxed by a learned potential and then loosely by DFT, which in a few left the potential's cell as it was.", "In our tests the cohesive energies of 22 transition metals missed by 0.4 eV per atom on average, and a compound carries its elements' errors in proportion.", "The states at the Fermi level are averaged over about 0.1 eV.", "A label such as Pd1 counts that element's sites, in the structure's order.", "The formation energy is relative to fcc Pd (ferromagnetic in r²SCAN, unlike the real metal; the moments lower that metal by about 10 meV per Pd atom), α-Ga and grey Sn.", "Our list of phases has no other structure of this formula, so none was compared.", "r²SCAN puts grey tin, the reference for Sn, about 0.1 eV per atom too far below white tin, the metal (against the real difference in Mehl et al., arXiv:2010.07168). So a metal's formation energy can be about 0.1 eV too high for each Sn atom, as our fit to measured intermetallics also finds, with a wide scatter. That changes its energy above the hull only where elemental Sn is a competing phase."], "caution": "Some of these results are doubtful; see the notes after them.", "values": {"formation_energy_eV_per_atom": -0.478, "energy_above_hull_meV_per_atom": 86, "cohesive_energy_eV_per_atom": 4.16, "band_gap_eV": 0.0, "states_at_fermi_level_per_eV_per_atom": 0.29, "unenhanced_sommerfeld_coefficient_mJ_per_K2_per_mol_of_atoms": 0.69, "density_g_per_cm3": 10.09, "volume_Å3_per_atom": 17.23, "magnetic_order": "none", "formation_energy_with_spin_orbit_eV_per_atom": -0.472, "band_gap_with_spin_orbit_eV": 0.0, "states_at_fermi_level_with_spin_orbit_per_eV_per_atom": 0.29, "dimensions_of_bonding": 3, "is_polar": true, "nearest_neighbours_Å": {"Pd–Ga": 2.46, "Pd–Sn": 2.65}, "neighbours": {"Pd1 and Pd8": "2 Ga at 2.51 to 2.60 Å, 4 Sn at 2.71 to 3.09 Å and 5 Pd at 2.94 to 3.19 Å", "Pd2": "2 Ga at 2.60 and 2.95 Å, 4 Sn (1 at 2.68, 2 at 2.75 and 1 at 2.85 Å) and 6 Pd at 2.92 to 3.15 Å", "Pd3": "5 Sn at 2.67 to 3.12 Å, 2 Ga at 2.78 and 2.85 Å and 4 Pd at 2.93 to 3.13 Å", "Pd4": "2 Ga at 2.54 and 2.58 Å, 3 Sn (1 at 2.68, 1 at 2.73 and 1 at 2.92 Å) and 7 Pd at 2.93 to 3.13 Å [distorted anticuboctahedron]", "Pd5": "2 Ga at 2.46 and 3.05 Å, 3 Sn (1 at 2.65, 1 at 2.67 and 1 at 2.73 Å) and 7 Pd at 2.83 to 3.18 Å", "Pd6": "2 Ga at 2.58 and 2.59 Å, 3 Sn (1 at 2.75, 1 at 2.78 and 1 at 2.80 Å) and 6 Pd at 2.94 to 3.19 Å", "Pd7": "2 Ga at 2.47 and 2.58 Å, 4 Sn (3 at 2.75 to 2.78 and 1 at 3.41 Å) and 6 Pd at 2.83 to 3.07 Å", "Ga1": "8 Pd at 2.51 to 3.05 Å and 1 Sn at 3.05 Å", "Ga2": "8 Pd at 2.46 to 2.78 Å and 1 Sn at 3.14 Å", "Sn1": "7 Pd at 2.71 to 2.85 Å and 3 Sn (1 at 2.99, 1 at 3.12 and 1 at 3.29 Å)", "Sn2": "8 Pd at 2.72 to 2.97 Å and 2 Sn at 2.99 and 3.12 Å", "Sn3": "7 Pd at 2.65 to 2.80 Å, 2 Ga at 3.05 and 3.29 Å and 2 Sn at 3.25 and 3.29 Å", "Sn4": "8 Pd at 2.67 to 3.41 Å, 2 Ga at 3.14 and 3.37 Å and 1 Sn at 3.25 Å"}, "lowest_mixture_of_other_formulas": [{"formula": "PdSn", "space_group": "Pnma", "share_of_atoms": 0.571, "formation_energy_eV_per_atom": -0.503, "structure_is_from": "the Materials Project"}, {"formula": "Pd2Ga", "space_group": "Pnma", "share_of_atoms": 0.429, "formation_energy_eV_per_atom": -0.645, "structure_is_from": "the Materials Project"}], "energy_above_that_mixture_meV_per_atom": 86}, "structure": {"cell": {"a": 5.761, "b": 6.944, "c": 7.135, "alpha": 107.21, "beta": 102.56, "gamma": 109.26}, "sites": [["Pd", "1a", 0, 0, 0], ["Pd", "1a", 0.115, 0.7571, 0.4277], ["Pd", "1a", 0.3719, 0.5979, 0.7351], ["Pd", "1a", 0.4043, 0.1898, 0.4245], ["Pd", "1a", 0.5331, 0.6212, 0.3769], ["Pd", "1a", 0.6028, 0.2167, 0.0818], ["Pd", "1a", 0.8217, 0.0392, 0.3755], ["Pd", "1a", 1.0575, 0.447, 0.9809], ["Ga", "1a", 0.3458, 0.8551, 0.1173], ["Ga", "1a", 1.0873, 0.3564, 0.3098], ["Sn", "1a", 0.2194, 0.1709, 0.7434], ["Sn", "1a", 0.6276, 0.0036, 0.6942], ["Sn", "1a", 0.725, 0.6382, 0.0734], ["Sn", "1a", 0.8616, 0.5506, 0.6462]], "relaxed_in": "r²SCAN", "before_relaxation": {"source": "a calculated one from the Alexandria database", "space_group": "P1", "cell": {"a": 6.332, "b": 6.732, "c": 7.107, "alpha": 110.8, "beta": 103.09, "gamma": 108.53}, "sites": [["Pd", "1a", 0, 0, 0], ["Pd", "1a", 0.0454, 0.8111, 0.4556], ["Pd", "1a", 0.2384, 0.663, 0.7845], ["Pd", "1a", 0.2965, 0.2577, 0.4666], ["Pd", "1a", 0.4099, 0.6487, 0.3732], ["Pd", "1a", 0.5308, 0.2737, 0.1453], ["Pd", "1a", 0.7637, 0.1349, 0.4826], ["Pd", "1a", 0.9223, 0.4704, 0.9816], ["Ga", "1a", 0.3023, 0.8953, 0.1985], ["Ga", "1a", 0.9836, 0.3659, 0.3021], ["Sn", "1a", 0.1901, 0.2514, 0.8097], ["Sn", "1a", 0.5695, 0.0177, 0.7669], ["Sn", "1a", 0.6694, 0.7344, 0.1112], ["Sn", "1a", 0.755, 0.575, 0.6235]]}}, "notes_on_the_results": {"notes": ["The crystal's relaxation moved far from the starting structure.", "No lower state came from starting with parallel spins.", "Its electrons could fill whole bands, but these overlap the next by at least 1.23 eV."]}, "run_times": {"relaxation_and_ground_state": ["The learned potential PET-MAD, first guess at the structure, which DFT may not use (14 atoms): 15 s on 4 vCPUs (AMD EPYC).", "r²SCAN single point, 5 runs (14 atoms): from 17 s (48 k-points, spin-polarised) to 61 s (392 k-points) on 16 vCPUs (Intel Xeon), summing to 2.9 min.", "r²SCAN relaxation, 2 runs (14 atoms): 2.1 min (180 k-points, 8 steps) and 2.5 min (392 k-points, 14 steps) on 16 vCPUs (Intel Xeon).", "r²SCAN single point with band energies (14 atoms, 210 k-points, bands at 484 k-points): 92 s on 16 vCPUs (Intel Xeon).", "r²SCAN single point with density of states (14 atoms, 80 k-points, 640-point k-mesh for the density of states): 49 s on 16 vCPUs (Intel Xeon).", "r²SCAN+SOC single point with density of states (14 atoms, 80 k-points, 640-point k-mesh for the density of states): 3.8 min on 16 vCPUs (Intel Xeon).", "Together these used 3.7 vCPU-hours."]}}